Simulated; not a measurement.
{"formula": "RbHfF5", "space_group": "Cmce", "property": "lattice thermal conductivity", "of": {"temperature_K": 300}, "method": {"name": "the phonons' Boltzmann equation by relaxation times, with three-phonon and isotope scattering, and wave-like tunnelling between branches, on forces from r²SCAN", "program": "The DFT code and phono3py 4.13, with our own scripts for the force constants", "known_error": "In our tests near 300 K, some in PBEsol, crystals that were too anharmonic for this method or had imaginary modes came out at 0.3 to 4 times the measured value."}, "notes": ["An element's sites are numbered in the order in which the structure lists them.", "Wavevectors q are in the reciprocal axes of the conventional cell.", "The values leave out spin–orbit coupling.", "The remaining notes are on the crystal's structure and ground state.", "The gap of a halide in r²SCAN is typically 25 to 35% too narrow, by our tests."], "caution": "Some of these results are doubtful; see the notes after them.", "structure": {"cell": {"a": 13.326, "b": 7.921, "c": 7.917}, "sites": [["Rb", "8d", 0.2033, 0, 0], ["Hf", "8f", 0, 0.1621, 0.3385], ["F", "8d", 0.4121, 0, 0], ["F", "8f", 0, 0.063, 0.7907], ["F", "8f", 0, 0.2096, 0.0643], ["F", "16g", 0.1443, 0.2142, 0.2895]], "relaxed_in": "r²SCAN", "starting_structure": "a measured one from the Crystallography Open Database"}, "values": {"conductivity_W_per_m_K": null}, "ground_state": {"method": "r²SCAN", "program": "dft", "energy_above_hull_meV_per_atom": 0, "magnetic_order": "none"}, "notes_on_the_results": {"notes": ["The conductivity isn't settled, since the fitted force constants give imaginary phonons, among them a long sound wave of 4i cm⁻¹ at q = (0, 1/5, 0) (in the Brillouin zone of Cmce), moving the atoms mostly along a, with 49% of its kinetic energy on Hf, 28% on F (12% on F4) and 23% on Rb, which may be the fit's error or a real instability.", "With the imaginary modes simply left out, phono3py gives 1.3 W/(m K) at 300 K, as a mean over directions, with principal values from 0.80 to 1.5. That is by relaxation times and tunnelling, and without four-phonon scattering. It may be far off, and counts as no value. In our test in DFT, five real crystals with modes of up to 110i cm⁻¹ came out at 0.3 to 1.9 times their measured conductivities.", "In its harmonic spectrum, by frozen waves, a mode at Γ or on the zone's boundary is too soft, beside the calculation's noise, to be sure of its frequency or that it's real.", "The remaining notes are on the crystal's structure and ground state.", "The crystal's relaxation began in space group P2_1/c with 28 atoms in the primitive cell, and ended within 0.03 Å of the higher symmetry of space group Cmce."]}, "run_times": {"this_property": ["Drawing of randomly displaced supercells: 2 s on 4 vCPUs (AMD EPYC).", "r²SCAN single point, 52 runs: from 11 s (112 atoms, 2 k-points) to 59 s (140 atoms, 2×2×2 k-mesh) on 16 vCPUs (AMD EPYC), summing to 20 min.", "r²SCAN single point, 2 runs (84 atoms, 2 k-points): 22 to 23 s each on 4 vCPUs (AMD EPYC).", "r²SCAN DFPT permittivity and Born charges with their ground state (28 atoms, 3×3×3 k-mesh, further k-points of its own for the field's response): 33 s on 16 vCPUs (AMD EPYC).", "phono3py, harmonic phonons, after a fit of force constants to given forces (28 atoms, 150 q-points): 2.6 min on 16 vCPUs (AMD EPYC).", "phono3py, phonon Boltzmann transport by relaxation times with three-phonon scattering, after a fit of force constants to given forces (28 atoms, 150 q-points): 2.5 min on 16 vCPUs (AMD EPYC).", "Together these used 6.9 vCPU-hours."]}}